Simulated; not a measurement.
{"formula": "Ca8Al3", "space_group": "P-1", "property": "phonon-limited electrical resistivity", "method": {"name": "An attempt at harmonic phonons and their coupling to the electrons by linear response in PBEsol, without spin–orbit coupling, and then at the Boltzmann equation, whose result our own script scales to the converged plasma energy", "program": "dft", "known_error": "In our tests on 16 compounds, which were without spin–orbit coupling, it gave 0.45 to 1.6 times the measured resistivities, and typically 0.75 times."}, "notes": ["It's in PBEsol since the DFT code's linear response in r²SCAN, as we've set it up, could have outlasted the time that we give a run."], "caution": "Some of these results are doubtful; see the notes after them.", "values": {"resistivity_300K_microohm_cm": null}, "structure": {"cell": {"a": 9.463, "b": 9.54, "c": 9.608, "alpha": 99.04, "beta": 100.94, "gamma": 119.75}, "sites": [["Ca", "2i", 0.033, 0.702, 0.1494], ["Ca", "2i", 0.0439, 0.7102, 0.7969], ["Ca", "2i", 0.1677, 0.122, 0.3901], ["Ca", "2i", 0.2018, 0.4974, 0.6107], ["Ca", "2i", 0.2742, 0.152, 0.8004], ["Ca", "2i", 0.3793, 0.4006, 0.149], ["Ca", "2i", 0.4206, 0.7687, 0.3937], ["Ca", "2i", 0.4622, 0.0612, 0.1707], ["Al", "1a", 0, 0, 0], ["Al", "1h", 0.5, 0.5, 0.5], ["Al", "2i", 0.1762, 0.8403, 0.5262], ["Al", "2i", 0.3267, 0.6623, 0.9998]], "relaxed_in": "r²SCAN", "starting_structure": "a calculated one from the Materials Project"}, "ground_state": {"method": "r²SCAN", "program": "dft", "energy_above_hull_meV_per_atom": 0, "magnetic_order": "ferromagnetic", "kind_of_order_is_decided_in_this_method": false}, "notes_on_the_results": {"notes": ["No value is given. The ground state has moments, which a run in PBEsol didn't keep, and this calculation is of the crystal without them.", "The run's numbers follow all the same. They may be far off.", "The DFT code relaxed the crystal again in PBEsol, where its volume is 3.7% smaller. Linear response gave its harmonic phonons and their coupling to the electrons, on a mesh that stands for a supercell 12 Å wide. The electrons' smearing of 0.4 eV, with which the phonons were calculated, can hide a weak charge-density wave. For the sums over the Fermi surface, the phonons and their coupling were interpolated onto a much denser mesh.", "By the Boltzmann equation, phonons give a perfect crystal 40.8 μΩ cm at 300 K, as the inverse of its mean conductivity. Its principal values are 35.0 at 67° to a, 40.8 at 33° to b and 49.0 at 31° to a.", "Carriers, in PBEsol: a plasma energy of 2.02 eV, 0.41 states per eV per atom at the Fermi level, and a root mean square speed of 0.34 × 10⁶ m/s. The plasma energy is a root mean square over directions. Its principal values are 1.84 at 31° to a, 2.01 at 36° to b and 2.19 at 66° to b.", "Scattering: λ = 0.14, and λ_tr = 0.14 with each collision counted by how much it turns the current. Half of λ_tr comes from phonons under 16.5 meV. The lifetime, by Drude's formula, is 29.4 fs.", "In μΩ cm, the resistivity is 1207 λ_tr over the square of the plasma energy in eV, times 0.96 for how fully 300 K excites the phonons, and times 1.00 for the rest: the current favours the states that scatter least, and the bands change within kT of the Fermi level. With only the temperature and the phonons' excitation changed, as in Ziman's formula, it rises by 0.359% per K at 300 K, and falls to 6.69 μΩ cm at 77 K, where that formula errs high. Half of the resistivity at 77 K comes from phonons under 12.7 meV.", "The mean free path, weighted by the current, is 11.2 nm. A square wire 8 nm wide along the best of three directions at right angles would have 89.3 μΩ cm, if its walls scatter every electron diffusely. Wires in other directions may differ: in our two tests on cubic metals, they gave up to 7% more in NiAl, and about twice as much in ReO₃.", "By Drude's formula, the resistivity is scaled from the plasma energy on the Fermi surface's mesh to the converged one. The mean free path isn't scaled, and its change with the mesh isn't given. With an eighth of the points on the mesh for the Fermi surface, the resistivity comes out within 1%, and the wire's differs by under 1%. The full mesh's density of states is within 3% of the converged one. The phonons' own mesh wasn't refined. At q = (0, 0, 0.5), q = (0, 0.5, 0), q = (0, 0.5, −0.5), q = (0.5, 0, 0), q = (0.5, −0.5, 0) and q = (−0.5, 0.5, 0.5) in the reciprocal axes of the cell that is given, where a distortion would double the primitive cell, the phonons are merely interpolated, so an instability there could be missed.", "The remaining notes are on the crystal's structure and ground state.", "The magnetic order is undecided, since a rougher run with opposed spins, which are slight within the atomic spheres, ended near or below parallel spins and wasn't followed up. DFT often gives a metal weak moments that the real one lacks, so this one's may not be real."]}, "run_times": {"this_property": ["PBEsol single point (22 atoms, 3×3×3 k-mesh): 18 s on 4 vCPUs (AMD EPYC).", "PBEsol single point (22 atoms, 180 k-points): 25 s on 16 vCPUs (AMD EPYC).", "PBEsol relaxation (22 atoms, 4×4×4 k-mesh, 4 steps): 26 s on 16 vCPUs (AMD EPYC).", "PBEsol DFPT electron–phonon coupling with its ground state, Boltzmann resistivity and Eliashberg equations (22 atoms, 108 k-points, 4-point q-mesh, 2,048-point fine k- and q-mesh): 97 min on 60 vCPUs (AMD EPYC).", "Together these used 98 vCPU-hours."]}}